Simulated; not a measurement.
{"formula": "Na2BaCaCl6", "space_group": "R3", "property": "Bader charges", "method": {"name": "r²SCAN+rVV10, with Bader's analysis of the density", "program": "our DFT code", "known_error": "In our tests on over 100 crystals, our DFT code's and VASP's mean charges of an element differed by 0.01 e in the median, and by about 0.3 e at most, in perchlorates, where our DFT code's match a calculation with all the electrons."}, "notes": ["A Bader charge is not an oxidation state: in a salt it's usually smaller, and in an alloy it also counts how the atoms share the space.", "Our own script averages the atoms' charges, and gives any maximum of the density on a bond between two like atoms of a non-metal or metalloid to those atoms.", "The remaining notes are on the crystal's structure and ground state.", "The gap of a halide in r²SCAN+rVV10 is typically 25 to 35% too narrow, by our tests."], "structure": {"cell": {"a": 7.125, "c": 18.88}, "sites": [["Na", "3a", 0, 0, 0], ["Na", "3a", 0, 0, 0.49], ["Ba", "3a", 0, 0, 0.2067], ["Ca", "3a", 0, 0, 0.6916], ["Cl", "9b", 0.0182, 0.352, 0.757], ["Cl", "9b", 0.0228, 0.6145, 0.2602]], "relaxed_in": "r²SCAN+rVV10", "starting_structure": "a calculated one from the Alexandria database"}, "values": {"mean_charges_e": {"Na": 0.88, "Ba": 1.63, "Ca": 1.61, "Cl": -0.83}, "mean_basin_volumes_Å3": {"Na": 9.0, "Ba": 28.0, "Ca": 13.6, "Cl": 35.6}}, "ground_state": {"method": "r²SCAN+rVV10", "program": "our DFT code", "energy_above_hull_meV_per_atom": 57, "magnetic_order": "none"}, "run_times": {"this_property": ["Our DFT code, r²SCAN+rVV10 single point with Bader charges (10 atoms, 162 k-points): 44 s on 4 vCPUs (Intel Xeon)."]}}